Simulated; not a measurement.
{"formula": "TlMnIO6", "space_group": "P312", "property": "electric field gradients and quadrupole couplings", "method": {"name": "r²SCAN", "program": "dft", "known_error": "In our tests on 74 crystals, none a known magnet or with a U, 83 quadrupole couplings lay typically 10% from the measured ones, but small ones can be far off, and in four salts with nearly degenerate d orbitals Fe's Mössbauer splittings were mostly 1.6 to 3 times too large."}, "notes": ["The gradients are for atoms at rest. Vzz is the tensor's principal value of largest size. A coupling is the size of eQVzz/h, for the isotope's tabulated quadrupole moment Q (Stone, IAEA, INDC(NDS)-0833, 2021).", "Spin–orbit coupling is left out, which can move the gradients at and beside Tl and I. In our tests it moved some heavy elements' by next to nothing, and Bi's in Bi₂Se₃ by over half.", "We haven't compared a gradient at Tl with measurement, so the known error doesn't cover it.", "The gradients are those of the magnetic state, whose order, uneven filling of the orbitals or slight distortion can give a site a gradient or an asymmetry that the structure's symmetry forbids. Where it makes a site's atoms differ, the largest is given. An NQR line leaves out the hyperfine field of that order, which would split it.", "The remaining notes are on the crystal's structure and ground state.", "r²SCAN can choose the wrong magnetic order, or give one to a crystal that really has none."], "caution": "The crystal's structure or ground state is in some doubt; see the notes after the results.", "values": {"sites": {"Tl": {"Vzz_1e21_V_per_m2": -11.8, "asymmetry": 0.0}, "Mn": {"Vzz_1e21_V_per_m2": 1.35, "asymmetry": 0.08, "isotope": "55Mn", "quadrupole_coupling_size_MHz": 10.7, "highest_NQR_line_MHz": 3.22}, "I": {"Vzz_1e21_V_per_m2": 3.3, "asymmetry": 0.05, "Vzz_axis": "along c", "isotope": "127I", "quadrupole_coupling_size_MHz": 54.9, "highest_NQR_line_MHz": 16.5}, "O": {"Vzz_1e21_V_per_m2": 12.1, "asymmetry": 0.78, "isotope": "17O", "quadrupole_coupling_size_MHz": 7.51, "highest_NQR_line_MHz": 2.06}}}, "structure": {"cell": {"a": 5.035, "c": 6.309}, "sites": [["Tl", "1a", 0, 0, 0], ["Mn", "1d", "1/3", "2/3", 0.5], ["I", "1f", "2/3", "1/3", 0.5], ["O", "6l", 0.3805, 0.0014, 0.6681]], "relaxed_in": "r²SCAN", "starting_structure": "a calculated one, made by putting other elements into a structure from the Materials Project or the Crystallography Open Database and relaxing it with the learned potential PET-OMat"}, "ground_state": {"method": "r²SCAN", "program": "dft", "energy_above_hull_meV_per_atom": 25, "magnetic_order": "antiferromagnetic"}, "notes_on_the_results": {"notes": ["By Löwdin's projections, I's p orbital along the axis of Vzz holds 0.82 electrons, and the two across it 0.83 each on average. These counts move charge from anions to cations, so they compare only between sites with like neighbours, and to about 0.03 electron. In our tests an imbalance of under 0.2 electron followed the gradient poorly.", "The remaining notes are on the crystal's structure and ground state.", "Without a U, the gap in r²SCAN of a compound with moments on an open d shell can be several times too narrow."]}, "run_times": {"this_property": ["r²SCAN single point with electric field gradients (18 atoms, 192 k-points, spin-polarised): 30 s on 16 vCPUs (Intel Xeon).", "r²SCAN single point (18 atoms, 192 k-points, spin-polarised): 28 s on 16 vCPUs (AMD EPYC).", "Together these used 15 vCPU-minutes."]}}